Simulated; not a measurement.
{"material": "Pnma GeSe(001) on Cmce Bi₂TeO₆(010)", "family": "junctions of semiconductors and insulators", "design": {"substrate": "Bi2TeO6", "film": "GeSe", "fit": 1}, "method": "One abrupt interface between two stoichiometric slabs in vacuum, at 0 K, with the film strained to the substrate. Indices are on the axes of each space group's standard setting. Each crystal was relaxed beforehand in r²SCAN+rVV10 in VASP. The learned potential PET-MAD ranked its faces and endings, and with D3 chose the arrangement, and but for magnetic metals and some other magnets set the film's thinning and inner displacements and each slab's far face, which DFT holds as they are. r²SCAN+rVV10 in our DFT code (PAW, 480 eV, dipole correction) relaxed up to 6 Å on each side of the interface, and the same atoms of each slab alone, for up to three pairs of endings. The values are those of the pair with the highest work of separation less the cost of its two cuts, which is the potential's less what the bare slabs gain in DFT. Band edges are those of the unstrained bulk crystals in HSE06, plus any spin–orbit shift from r²SCAN in VASP, lined up by the atoms' potentials in each slab's middle, and followed to the interface along any field there.", "check_against_measurements": {"summary": "The valence offsets were compared with published measurements on 103 pairs, whatever face was measured, and the conduction offsets on 40, many of them derived from measured gaps. They were 0.91 and 0.93 eV off (root mean square). Half of the valence offsets were within 0.38 eV, but 19 missed by over 1 eV, and the worst by 3.9 eV. Sorted afterwards, those with a face that is said to be made neutral by a partly filled plane, or with a warning of a field, did no better than predicting no change, and those with a gap of over 6 eV were about 1.2 eV off. The work and the dipole are unchecked. About a fifth of the library was added after this comparison: most of its magnets, ordered alloys and semimetals, every crystal of over 24 atoms, and those with Pr, Nd or a noble gas.", "properties": {"valence offset": {"bar": "missed, with a mean error in a change of 0.92 eV, against a bar of 0.35 and 1.76 for predicting no change", "least_change_taken_as_resolved": "0.95 eV"}, "conduction offset": {"bar": "missed, with a mean error in a change of 0.70 eV, against a bar of 0.35 and 1.42 for predicting no change", "least_change_taken_as_resolved": "0.95 eV"}}}, "known_limit": "Our DFT code often warns that a k-mesh, which is shifted off Γ, lacks the crystal's symmetry. For 107 bulk crystals with that warning, the HSE06 gaps were within 0.1 eV of VASP's. Its effect on the slabs is untested.", "warnings": ["Nothing tests how far the two crystals would react in time, or whether this interface could be grown. Other faces, endings or oxygen contents can give very different values."], "caution": "Some of these results are doubtful; see the notes after them.", "substrate": {"formula": "Bi2TeO6", "space_group": "Cmce", "lattice_lengths_A": [5.362, 16.491, 5.373], "face": "(010)", "cells_in_the_ending": 1, "outer_planes_before_relaxing": "O₂, Bi₂ at 1.3 Å, O₂ at 2.3 Å (the cut goes through a plane of O₄, and leaves it partly filled, with O₂)", "on_the_relaxed_bare_face": "each element's outermost atom lies at a depth of 0.0 Å for O, 0.8 Å for Bi and 4.2 Å for Te", "hse06_gap_eV": 2.97, "r2scan_rvv10_gap_without_spin_orbit_coupling_eV": 2.15, "spin_orbit_coupling_included": true, "bare_ionisation_energy_eV": 7.73, "bare_electron_affinity_eV": 4.77}, "film": {"formula": "GeSe", "space_group": "Pnma", "lattice_lengths_A": [10.904, 3.785, 4.571], "face": "(001)", "cells_in_the_ending": 1, "outer_planes_before_relaxing": "Ge, Se₂ at 1.8 Å, Ge at 2.3 Å", "on_the_relaxed_bare_face": "each element's outermost atom lies at a depth of 0.0 Å for Ge and 1.2 Å for Se", "note": "The lattice lengths are the unstrained crystal's, and the bare levels the strained film's.", "hse06_gap_eV": 1.33, "r2scan_rvv10_gap_without_spin_orbit_coupling_eV": 1.04, "spin_orbit_coupling_included": true, "bare_ionisation_energy_eV": 4.85, "bare_electron_affinity_eV": 3.52}, "fit": "2 cells of GeSe(001) on 3 of Bi₂TeO₆(010), with [010] along [10-1], in 86.4 Å² and 242 atoms; the film is strained by +4.4% and +0.3% in the plane and −1.3% along its normal", "values": {"valence_offset_eV": 2.31, "conduction_offset_eV": 0.68, "work_of_separation_J_per_m2": 0.75, "shortest_distance_across_A": 1.8, "interface_dipole_eV": -0.57, "alignment": "staggered (type II), with the lower conduction edge in Bi₂TeO₆ and the higher valence edge in GeSe"}, "standard_errors": {}, "definitions": {"valence_offset_eV": "The film's valence edge less the substrate's.", "conduction_offset_eV": "The film's conduction edge less the substrate's.", "work_of_separation_J_per_m2": "The energy to part the interface into two relaxed slabs, with the film still strained.", "shortest_distance_across_A": "The shortest distance between an atom of the substrate and one of the film.", "interface_dipole_eV": "How far joining raises the film's levels against the substrate's, from where a common vacuum level puts them."}, "search": ["the learned potential PET-MAD, with D3's dispersion, relaxed 32 placings, and has a work of separation of 0.71 J/m² for this one", "Bi₂TeO₆ ends, before relaxing and in one cell of its face, in O₂, Bi₂ at 1.3 Å, O₂ at 2.3 Å (the cut goes through a plane of O₄, and leaves it partly filled, with O₂)", "GeSe ends, before relaxing and in one cell of its face, in Ge, Se₂ at 1.8 Å, Ge at 2.3 Å"], "other_endings": [], "bonding": "shortest distance across 1.80 Å (Ge–O, the film's atom first); contacts within 1.17 times their covalent radii and 0.7 Å of both atoms' shortest: Ge–O 3.5 per nm² at 1.80–1.91 Å", "structure": {"cell_A": [[5.362, 5.373, 0.0], [-10.724, 5.373, 0.0], [0.0, 0.0, 64.0]], "symbols": "O O Bi Bi O O O O Te Te O O O O Bi Bi O O O O Bi Bi O O O O Te Te O O O O Bi Bi O O O O Bi Bi O O O O Te Te O O O O Bi Bi O O O O Bi Bi O O O O Te Te O O O O Bi Bi O O O O Bi Bi O O O O Te Te O O O O Bi Bi O O O O Bi Bi O O O O Te Te O O O O Bi Bi O O O O Bi Bi O O O O Te Te O O O O Bi Bi O O O O Bi Bi O O O O Te Te O O O O Bi Bi O O O O Bi Bi O O O O Te Te O O O O Bi Bi O O Ge Se Se Ge Ge Se Se Ge Ge Se Se Ge Ge Se Se Ge Ge Se Se Ge Ge Se Se Ge Ge Se Se Ge Ge Se Se Ge Ge Se Se Ge Ge Se Se Ge Ge Se Se Ge Ge Se Se Ge Ge Se Se Ge Ge Se Se Ge Ge Se Se Ge Ge Se Se Ge Ge Se Se Ge Ge Se Se Ge Ge Se Se Ge Ge Se Se Ge", "substrate_atoms": 162, "positions_from_the_learned_potential_A": [[-1.41, 7.09, 7.47], [-4.09, 6.35, 7.48], [-2.46, 5.68, 8.52], [-5.14, 7.75, 8.53], [-2.83, 7.49, 9.8], [-0.15, 5.94, 9.8], [-6.5, 3.77, 11.12], [-3.82, 9.66, 11.12], [-2.72, 8.05, 11.61], [-0.04, 5.38, 11.61], [-4.3, 6.96, 12.07], [-1.62, 6.47, 12.07], [-2.68, 8.45, 13.44], [-5.36, 4.98, 13.44], [-8.04, 5.32, 14.46], [-5.36, 2.74, 14.46], [-4.02, 9.4, 15.73], [-6.7, 4.03, 15.73], [-4.02, 6.72, 15.76], [-1.34, 6.72, 15.76], [-5.36, 5.43, 17.03], [-2.68, 8.01, 17.03], [-0.0, 7.67, 18.05], [-2.68, 5.77, 18.05], [-4.02, 9.4, 19.43], [-6.7, 4.03, 19.43], [-0.0, 8.06, 19.87], [-2.68, 5.37, 19.87], [-1.34, 6.72, 20.31], [-4.02, 6.72, 20.31], [-5.36, 3.08, 21.69], [-8.04, 4.98, 21.69], [-5.36, 5.32, 22.7], [-2.68, 8.11, 22.7], [-6.7, 4.03, 23.97], [-4.02, 9.4, 23.97], [-1.34, 6.72, 24.01], [-4.02, 6.72, 24.01], [-2.68, 5.43, 25.28], [-5.36, 8.01, 25.28], [-2.68, 7.67, 26.29], [-0.0, 5.77, 26.29], [-6.39, 3.75, 27.79], [-3.71, 9.68, 27.78], [-2.66, 8.06, 28.12], [-5.35, 5.36, 28.12], [-4.2, 6.93, 28.66], [-1.57, 6.46, 28.58], [-2.48, 8.52, 29.98], [-5.27, 10.27, 30.01], [-3.75, 9.21, 31.65], [-5.66, 2.85, 31.2], [-4.44, 7.17, 31.61], [-7.09, 3.73, 32.39], [-6.77, 7.09, 7.47], [-9.45, 6.35, 7.48], [-7.82, 5.68, 8.52], [0.22, 2.38, 8.53], [-8.2, 7.49, 9.8], [-5.51, 5.94, 9.8], [-6.5, 9.15, 11.12], [1.54, 4.29, 11.12], [2.64, 2.68, 11.61], [-5.4, 5.38, 11.61], [1.06, 1.59, 12.07], [-6.98, 6.47, 12.07], [2.68, 3.08, 13.44], [-5.36, 10.35, 13.44], [2.68, 5.32, 14.46], [-5.36, 8.11, 14.46], [1.34, 4.03, 15.73], [4.02, 4.03, 15.73], [-9.38, 6.72, 15.76], [-6.7, 6.72, 15.76], [0.0, 0.05, 17.03], [-8.04, 8.01, 17.03], [-5.36, 7.67, 18.05], [-8.04, 5.77, 18.05], [1.34, 4.03, 19.43], [-6.7, 9.4, 19.43], [-5.36, 8.06, 19.87], [-8.04, 5.37, 19.87], [-6.7, 6.72, 20.31], [1.34, 1.34, 20.31], [-5.36, 8.45, 21.69], [2.68, 4.98, 21.69], [-5.36, 10.69, 22.7], [2.68, 2.74, 22.7], [4.02, 4.03, 23.97], [1.34, 4.03, 23.97], [-6.7, 6.72, 24.01], [-9.38, 6.72, 24.01], [-8.04, 5.43, 25.28], [0.0, 2.63, 25.28], [-8.04, 7.67, 26.29], [-5.36, 5.77, 26.29], [-6.41, 9.13, 27.79], [1.68, 4.33, 27.91], [-8.01, 8.05, 28.13], [-10.67, 5.38, 28.14], [1.1, 1.65, 28.61], [-6.87, 6.47, 28.73], [2.82, 3.07, 30.08], [0.02, 5.04, 30.02], [3.28, 5.04, 31.06], [-6.55, 7.06, 31.45], [1.44, 4.35, 32.2], [-6.38, 9.0, 32.23], [-1.41, 1.72, 7.47], [1.27, 6.35, 7.48], [2.91, 5.68, 8.52], [0.22, 7.75, 8.53], [-2.83, 2.12, 9.8], [-0.15, 0.56, 9.8], [-1.14, 3.77, 11.12], [-3.82, 4.29, 11.12], [-2.72, 2.68, 11.61], [5.32, 5.38, 11.61], [1.06, 6.96, 12.07], [-1.62, 1.1, 12.07], [-2.68, 3.08, 13.44], [-0.0, 4.98, 13.44], [-2.68, 5.32, 14.46], [-0.0, 2.74, 14.46], [-4.02, 4.03, 15.73], [-1.34, 4.03, 15.73], [1.34, 6.72, 15.76], [-1.34, 1.34, 15.76], [0.0, 5.43, 17.03], [-2.68, 2.63, 17.03], [-0.0, 2.29, 18.05], [2.68, 5.77, 18.05], [-4.02, 4.03, 19.43], [-1.34, 4.03, 19.43], [-0.0, 2.69, 19.87], [2.68, 5.37, 19.87], [-1.34, 1.34, 20.31], [1.34, 6.72, 20.31], [-0.0, 3.08, 21.69], [-2.68, 4.98, 21.69], [-0.0, 5.32, 22.7], [-2.68, 2.74, 22.7], [-1.34, 4.03, 23.97], [-4.02, 4.03, 23.97], [-1.34, 1.34, 24.01], [1.34, 6.72, 24.01], [2.68, 5.43, 25.28], [0.0, 8.01, 25.28], [-2.68, 2.29, 26.29], [-0.0, 0.39, 26.29], [-1.0, 3.76, 27.77], [-3.67, 4.35, 27.88], [-2.63, 2.67, 28.14], [0.04, 5.4, 28.12], [1.11, 7.02, 28.61], [-1.57, 1.07, 28.63], [-2.46, 3.2, 30.0], [-5.2, 4.86, 30.05], [-3.1, 5.32, 30.67], [-0.06, 3.24, 31.06], [-4.05, 4.0, 32.25], [-1.45, 4.36, 32.31], [-8.3, 5.07, 56.53], [-6.26, 5.71, 55.14], [3.52, 3.96, 55.31], [-4.45, 3.9, 54.76], [5.05, 5.11, 53.6], [-0.57, 8.07, 53.08], [-2.08, 1.52, 53.09], [-7.73, 4.48, 52.44], [1.74, 5.74, 51.4], [-6.17, 5.61, 50.77], [3.5, 4.0, 50.7], [-4.38, 3.84, 50.22], [5.0, 5.19, 48.99], [-0.52, 8.03, 48.51], [-2.14, 1.57, 48.45], [-7.67, 4.42, 47.97], [1.72, 5.76, 46.73], [-6.17, 5.61, 46.26], [3.5, 4.0, 46.19], [-4.38, 3.84, 45.71], [5.0, 5.19, 44.48], [-0.52, 8.03, 44.0], [-2.14, 1.57, 43.94], [-7.67, 4.42, 43.46], [1.72, 5.76, 42.22], [-6.17, 5.61, 41.75], [3.5, 4.0, 41.68], [-4.38, 3.84, 41.2], [5.0, 5.19, 39.97], [-0.52, 8.03, 39.49], [-2.14, 1.56, 39.5], [-7.66, 4.46, 38.9], [1.8, 5.77, 37.72], [-6.12, 5.58, 37.2], [3.54, 3.95, 37.15], [-4.4, 3.7, 36.8], [-5.04, 9.91, 35.86], [-0.49, 7.99, 35.15], [-2.23, 1.38, 33.79], [0.72, 5.83, 33.2], [-5.62, 7.76, 56.53], [-3.58, 8.4, 55.14], [0.84, 1.28, 55.31], [-1.76, 6.59, 54.76], [2.37, 2.43, 53.6], [-3.25, 5.38, 53.08], [0.6, 4.2, 53.09], [-5.04, 7.17, 52.44], [-0.94, 3.05, 51.4], [-3.49, 8.3, 50.77], [0.82, 1.31, 50.7], [-1.7, 6.53, 50.22], [2.32, 2.5, 48.99], [-3.2, 5.34, 48.51], [0.54, 4.26, 48.45], [-4.99, 7.11, 47.97], [-0.97, 3.07, 46.73], [-3.49, 8.3, 46.26], [0.82, 1.31, 46.19], [-1.7, 6.53, 45.71], [2.32, 2.5, 44.48], [-3.2, 5.34, 44.0], [0.54, 4.26, 43.94], [-4.99, 7.11, 43.46], [-0.97, 3.07, 42.22], [-3.49, 8.3, 41.75], [0.82, 1.31, 41.68], [-1.7, 6.53, 41.2], [2.32, 2.5, 39.97], [-3.2, 5.34, 39.49], [0.56, 4.25, 39.36], [-5.04, 7.1, 38.93], [-1.0, 2.99, 37.74], [-3.54, 8.32, 37.23], [0.91, 1.29, 37.16], [-1.02, 6.03, 36.5], [2.25, 2.62, 35.42], [-3.19, 5.3, 35.06], [0.33, 4.27, 35.05], [-2.69, 3.66, 33.42]], "relaxed_positions_A": [[-1.41, 7.09, 7.47], [-4.09, 6.35, 7.48], [-2.46, 5.68, 8.52], [-5.14, 7.75, 8.53], [-2.83, 7.49, 9.8], [-0.15, 5.94, 9.8], [-6.5, 3.77, 11.12], [-3.82, 9.66, 11.12], [-2.72, 8.05, 11.61], [-0.04, 5.38, 11.61], [-4.3, 6.96, 12.07], [-1.62, 6.47, 12.07], [-2.68, 8.45, 13.44], [-5.36, 4.98, 13.44], [-8.04, 5.32, 14.46], [-5.36, 2.74, 14.46], [-4.02, 9.4, 15.73], [-6.7, 4.03, 15.73], [-4.02, 6.72, 15.76], [-1.34, 6.72, 15.76], [-5.36, 5.43, 17.03], [-2.68, 8.01, 17.03], [0.0, 7.67, 18.05], [-2.68, 5.77, 18.05], [-4.02, 9.4, 19.43], [-6.7, 4.03, 19.43], [0.0, 8.06, 19.87], [-2.68, 5.37, 19.87], [-1.34, 6.72, 20.31], [-4.02, 6.72, 20.31], [-5.36, 3.08, 21.69], [-8.04, 4.98, 21.69], [-5.36, 5.32, 22.7], [-2.68, 8.11, 22.7], [-6.7, 4.03, 23.97], [-4.02, 9.4, 23.97], [-1.34, 6.72, 24.01], [-4.02, 6.72, 24.01], [-2.68, 5.43, 25.28], [-5.36, 8.01, 25.28], [-2.68, 7.67, 26.29], [0.0, 5.77, 26.29], [-6.39, 3.64, 27.65], [-3.68, 9.74, 27.75], [-2.63, 8.07, 28.12], [-5.31, 5.31, 28.1], [-4.13, 7.07, 28.62], [-1.56, 6.43, 28.58], [-2.37, 8.63, 29.95], [-5.25, 10.33, 29.94], [-3.72, 9.08, 31.62], [-5.68, 2.74, 31.32], [-4.44, 7.08, 31.55], [-7.22, 3.31, 32.55], [-6.77, 7.09, 7.47], [-9.45, 6.35, 7.48], [-7.82, 5.68, 8.52], [0.22, 2.38, 8.53], [-8.2, 7.49, 9.8], [-5.51, 5.94, 9.8], [-6.5, 9.15, 11.12], [1.54, 4.29, 11.12], [2.64, 2.68, 11.61], [-5.4, 5.38, 11.61], [1.06, 1.59, 12.07], [-6.98, 6.47, 12.07], [2.68, 3.08, 13.44], [-5.36, 10.35, 13.44], [2.68, 5.32, 14.46], [-5.36, 8.11, 14.46], [1.34, 4.03, 15.73], [4.02, 4.03, 15.73], [-9.38, 6.72, 15.76], [-6.7, 6.72, 15.76], [0.0, 0.05, 17.03], [-8.04, 8.01, 17.03], [-5.36, 7.67, 18.05], [-8.04, 5.77, 18.05], [1.34, 4.03, 19.43], [-6.7, 9.4, 19.43], [-5.36, 8.06, 19.87], [-8.04, 5.37, 19.87], [-6.7, 6.72, 20.31], [1.34, 1.34, 20.31], [-5.36, 8.45, 21.69], [2.68, 4.98, 21.69], [-5.36, 10.69, 22.7], [2.68, 2.74, 22.7], [4.02, 4.03, 23.97], [1.34, 4.03, 23.97], [-6.7, 6.72, 24.01], [-9.38, 6.72, 24.01], [-8.04, 5.43, 25.28], [0.0, 2.63, 25.28], [-8.04, 7.67, 26.29], [-5.36, 5.77, 26.29], [-6.47, 9.23, 27.74], [1.6, 4.35, 27.67], [-8.07, 8.16, 28.13], [-10.65, 5.4, 28.12], [1.04, 1.72, 28.51], [-6.95, 6.82, 28.94], [2.45, 3.35, 29.98], [0.08, 5.03, 29.99], [3.33, 5.05, 31.06], [-6.52, 6.89, 31.22], [1.54, 4.29, 32.25], [-6.34, 8.88, 31.96], [-1.41, 1.72, 7.47], [1.27, 6.35, 7.48], [2.91, 5.68, 8.52], [0.22, 7.75, 8.53], [-2.83, 2.12, 9.8], [-0.15, 0.56, 9.8], [-1.14, 3.77, 11.12], [-3.82, 4.29, 11.12], [-2.72, 2.68, 11.61], [5.32, 5.38, 11.61], [1.06, 6.96, 12.07], [-1.62, 1.1, 12.07], [-2.68, 3.08, 13.44], [0.0, 4.98, 13.44], [-2.68, 5.32, 14.46], [0.0, 2.74, 14.46], [-4.02, 4.03, 15.73], [-1.34, 4.03, 15.73], [1.34, 6.72, 15.76], [-1.34, 1.34, 15.76], [0.0, 5.43, 17.03], [-2.68, 2.63, 17.03], [0.0, 2.29, 18.05], [2.68, 5.77, 18.05], [-4.02, 4.03, 19.43], [-1.34, 4.03, 19.43], [0.0, 2.69, 19.87], [2.68, 5.37, 19.87], [-1.34, 1.34, 20.31], [1.34, 6.72, 20.31], [0.0, 3.08, 21.69], [-2.68, 4.98, 21.69], [0.0, 5.32, 22.7], [-2.68, 2.74, 22.7], [-1.34, 4.03, 23.97], [-4.02, 4.03, 23.97], [-1.34, 1.34, 24.01], [1.34, 6.72, 24.01], [2.68, 5.43, 25.28], [0.0, 8.01, 25.28], [-2.68, 2.29, 26.29], [0.0, 0.39, 26.29], [-1.01, 3.76, 27.75], [-3.65, 4.26, 27.81], [-2.61, 2.66, 28.14], [0.01, 5.42, 28.12], [1.12, 6.99, 28.57], [-1.57, 1.05, 28.56], [-2.47, 3.11, 29.98], [-5.25, 4.7, 30.58], [-3.16, 5.1, 30.92], [0.13, 3.21, 31.03], [-3.87, 3.68, 32.45], [-1.31, 4.18, 32.39], [-8.27, 5.04, 56.65], [-6.23, 5.68, 55.26], [3.55, 3.93, 55.43], [-4.41, 3.87, 54.89], [5.09, 5.08, 53.73], [-0.53, 8.04, 53.2], [-2.05, 1.48, 53.22], [-7.69, 4.45, 52.56], [1.78, 5.7, 51.52], [-6.13, 5.58, 50.89], [3.54, 3.96, 50.83], [-4.35, 3.81, 50.34], [5.04, 5.15, 49.11], [-0.49, 7.99, 48.63], [-2.11, 1.54, 48.57], [-7.64, 4.39, 48.09], [1.75, 5.72, 46.86], [-6.13, 5.58, 46.38], [3.54, 3.96, 46.32], [-4.35, 3.81, 45.83], [5.04, 5.15, 44.6], [-0.49, 7.99, 44.12], [-2.11, 1.54, 44.06], [-7.64, 4.39, 43.58], [1.75, 5.72, 42.35], [-6.13, 5.58, 41.87], [3.54, 3.96, 41.81], [-4.35, 3.81, 41.32], [5.04, 5.15, 40.09], [-0.49, 7.99, 39.61], [-2.11, 1.52, 39.56], [-7.59, 4.43, 38.96], [1.85, 5.69, 37.79], [-6.02, 5.51, 37.25], [3.61, 3.86, 37.31], [-4.29, 3.63, 36.89], [-5.0, 9.86, 35.99], [-0.39, 7.92, 35.25], [-2.04, 1.18, 33.98], [0.86, 5.7, 33.34], [-5.59, 7.73, 56.65], [-3.55, 8.36, 55.26], [0.87, 1.24, 55.43], [-1.73, 6.55, 54.89], [2.41, 2.39, 53.73], [-3.21, 5.35, 53.2], [0.63, 4.17, 53.22], [-5.01, 7.14, 52.56], [-0.9, 3.02, 51.52], [-3.45, 8.26, 50.89], [0.86, 1.28, 50.83], [-1.67, 6.5, 50.34], [2.36, 2.47, 49.11], [-3.17, 5.31, 48.63], [0.57, 4.23, 48.57], [-4.96, 7.08, 48.09], [-0.93, 3.04, 46.86], [-3.45, 8.26, 46.38], [0.86, 1.28, 46.32], [-1.67, 6.5, 45.83], [2.36, 2.47, 44.6], [-3.17, 5.31, 44.12], [0.57, 4.23, 44.06], [-4.96, 7.08, 43.58], [-0.93, 3.04, 42.35], [-3.45, 8.26, 41.87], [0.86, 1.28, 41.81], [-1.67, 6.5, 41.32], [2.36, 2.47, 40.09], [-3.17, 5.31, 39.61], [0.58, 4.21, 39.45], [-4.99, 7.05, 39.02], [-0.92, 2.93, 37.79], [-3.48, 8.24, 37.31], [1.0, 1.21, 37.31], [-0.88, 5.94, 36.57], [2.34, 2.52, 35.57], [-3.03, 5.17, 35.11], [0.42, 4.12, 35.18], [-2.47, 3.45, 33.56]], "largest_force_eV_per_A": 0.042}, "notes_on_the_results": {"warnings": ["Bi₂TeO₆'s bare levels, and so the dipole, are those of its partly filled plane, and may be far from a real surface's. So may the line-up, where the crystals hardly bond.", "The joined cell has rearranged, moving an atom of O in Bi₂TeO₆ by 2.5 Å and an atom of Ge in GeSe by 1.6 Å, and another search could end elsewhere.", "Alone, the slab of Bi₂TeO₆ has rearranged, moving an atom of O by 2.3 Å. Its bare levels are that slab's, and the work is measured against it.", "The calculated cell of GeSe differs in shape from its measured one by over 5%, so the fit and the strains may not be the real crystal's."]}, "run_times": ["structure search with the learned potential PET-MAD and D3 (242 atoms): 1,365 s on 16 vCPUs (AMD EPYC).", "r²SCAN+rVV10 potentials and edges of a bulk crystal in our DFT code, 2 runs (8 to 18 atoms): 7 to 8 s each on 16 vCPUs (AMD EPYC).", "HSE06 band edges of a bulk crystal in our DFT code, 2 runs (8 to 18 atoms): 10 to 26 s each on 16 vCPUs (AMD EPYC, Intel Xeon).", "r²SCAN+rVV10 relaxation of a slab in our DFT code, 3 runs (80 to 242 atoms): 104 to 2,049 s each on 16 vCPUs (AMD EPYC, Intel Xeon).", "r²SCAN+rVV10 single point of a slab in our DFT code (242 atoms): 381 s on 60 vCPUs (AMD EPYC).", "r²SCAN+rVV10 single point of a slab in our DFT code, 2 runs (80 to 162 atoms): 71 to 118 s each on 16 vCPUs (AMD EPYC)."]}